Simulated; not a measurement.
{"formula": "Na3AlAs2", "space_group": "Ibam", "property": "spin–orbit splittings at the band edges", "method": {"name": "r²SCAN with spin–orbit coupling", "program": "dft", "known_error": "In our tests on 11 semiconductors with no atom heavier than tellurium, r²SCAN's split-off energies were typically 5% under the measured ones (in Carrier and Wei, arXiv:cond-mat/0403409), while its gaps are usually too narrow, and its spin splittings have had only one test against measurement (Sakano et al., arXiv:1205.3005)."}, "notes": ["The bands, and so the gap, were made self-consistent with spin–orbit coupling, with no atom moved.", "The crystal has an inversion, which with time reversal keeps every level twofold, so no band's spins are split.", "Coordinates of k are in the reciprocal axes of the conventional cell.", "The remaining notes are on the crystal's structure and ground state.", "The gap in r²SCAN is typically 20 to 30% too narrow, by our tests."], "values": {"r²SCAN_gap_without_the_coupling_eV": 1.5, "r²SCAN_gap_with_the_coupling_eV": 1.5, "valence_top_at": "near k = (0, 0, 0.5)", "conduction_bottom_at": "Γ", "valence_spin_splitting_meV": 0, "valence_spin_splitting_coefficient_α_eV_Å": 0, "conduction_spin_splitting_meV": 0, "conduction_spin_splitting_coefficient_α_eV_Å": 0}, "structure": {"cell": {"a": 6.903, "b": 13.597, "c": 6.158}, "sites": [["Na", "4a", 0, 0, 0.25], ["Na", "8j", 0.1899, 0.3114, 0], ["Al", "4b", 0.5, 0, 0.25], ["As", "8j", 0.2018, 0.6037, 0]], "relaxed_in": "r²SCAN", "starting_structure": "a calculated one from the Materials Project"}, "ground_state": {"method": "r²SCAN", "program": "dft", "energy_above_hull_meV_per_atom": 0, "magnetic_order": "none"}, "notes_on_the_results": {"notes": ["Without the coupling, neither edge is a threefold level that lies clear of the other bands, so no split-off energy is given."]}, "run_times": {"this_property": ["r²SCAN+SOC single point with band energies (12 atoms, 32 k-points, with a search for the band edges over many further k-points): 27 s on 16 vCPUs (AMD EPYC)."]}}